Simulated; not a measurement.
{"formula": "CdFe2Br8", "space_group": "C2/m", "property": "effective masses", "method": {"name": "r²SCAN+U+rVV10 without spin–orbit coupling or phonons, as the bare bands' conductivity masses, averaged over each edge's carriers at 300 K", "program": "The DFT code and BoltzTraP2 26.3.1"}, "notes": ["A carrier's mass is the harmonic mean over directions.", "The distance to the next band is the least at one k-point, among the states within 0.1 eV of the edge.", "The moments are held in their order, which a real crystal may have lost at 300 K. Another order, even of nearly the same energy, can halve or double a heavy mass.", "Values are capped at 50 mₑ. A heavier mass is only rough, and the interpolation's noise can make it far too light.", "These masses can depend strongly on the U, and with the same U two codes differed by a quarter in one of our tests. Real carriers in such a crystal may hop as small polarons, which are left out.", "The remaining notes are on the crystal's structure and ground state.", "In our tests on five chlorides and bromides, the gap in r²SCAN with a U was up to 1.5 eV too narrow.", "r²SCAN+U+rVV10 can choose the wrong magnetic order, or give one to a crystal that really has none."], "caution": "Some of these results are doubtful; see the notes after them.", "structure": {"cell": {"a": 13.583, "b": 7.858, "c": 6.408, "beta": 93.58}, "sites": [["Cd", "2a", 0, 0, 0], ["Fe", "4i", 0.1763, 0, 0.6249], ["Br", "4i", 0.1754, 0, 0.2548], ["Br", "4i", 0.3388, 0, 0.7476], ["Br", "8j", 0.0872, 0.2377, 0.7512]], "relaxed_in": "r²SCAN+U+rVV10 (U = 2.5 eV on Fe)", "starting_structure": "a calculated one from the Open Quantum Materials Database"}, "values": {"electron_mass_mₑ": 22, "electron_masses_by_direction_mₑ": {"along b": 13, "along c": 18, "normal to the bc plane": "over 50"}, "electron_density_of_states_mass_mₑ": 14, "effective_density_of_conduction_states_at_300_K_per_cm3": 1.3e+21, "distance_to_the_next_conduction_band_of_its_spin_eV": 0.0, "hole_mass_mₑ": 3.7, "hole_masses_by_direction_mₑ": {"along b": 1.6, "at 20° from [101]": 9.2, "at 20° from [10−1]": 9.9}, "hole_density_of_states_mass_mₑ": 3.9, "effective_density_of_valence_states_at_300_K_per_cm3": 2e+20, "distance_to_the_next_valence_band_of_its_spin_eV": 0.0}, "ground_state": {"method": "r²SCAN+U+rVV10", "program": "dft", "energy_above_hull_meV_per_atom": 52, "magnetic_order": "antiferromagnetic"}, "notes_on_the_results": {"notes": ["Electrons: 13.4 mₑ along b, 18.5 along c and 130 normal to the bc plane, with a harmonic mean of 22.0. Their density-of-states mass, with all bands and valleys, is 14.1 mₑ. At the edge's own wavevector, the next band of its spin lies 0.02 eV higher. Among the states within 0.1 eV of the edge, that vertical distance falls to zero.", "The magnetic cell is twice as large as the crystal's primitive cell. That folds the bands, so the next band can be the same one, brought from another wavevector.", "The remaining notes are on the crystal's structure and ground state.", "The crystal's relaxation moved far from the starting structure."], "on_the_method": {"known_error": "We have no test on magnets or on bands as narrow as its electrons' and holes', whose masses depend strongly on the functional and the U, and whose real carriers often hop as small polarons."}}, "run_times": {"this_property": ["r²SCAN+U+rVV10 single point with band energies, 6 runs (22 atoms, 60 k-points, spin-polarised): from 24 s (bands at 1 k-point) to 2.9 min (bands at 320 k-points) on 16 vCPUs, summing to 8.6 min.", "BoltzTraP2, band interpolation and Boltzmann transport (22 atoms, 44 bands, 442 irreducible k-points): 10 s on 4 vCPUs (AMD EPYC).", "Together these used 2.3 vCPU-hours."]}}